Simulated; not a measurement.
{"formula": "Rb3TbHo2O6", "space_group": "C2/m", "property": "refractive index and optical absorption", "method": {"name": "r²SCAN by independent particles, moved to HSE06's gap, without excitons, local fields, phonons or spin–orbit coupling", "program": "our DFT code", "known_error": "We have no test with 4f electrons held in the core, and in our tests on 54 other crystals with direct gaps over 1.2 eV, it missed the refractive index measured below the gap by 3% on average."}, "notes": ["The 4f electrons of Tb and Ho are held in the core, so every transition from or to them is missing, and the real crystal can absorb light below these onsets.", "Coordinates of k are in the reciprocal axes of the conventional cell.", "The remaining notes are on the crystal's structure and ground state.", "Tb and Ho are calculated as trivalent, with their 4f electrons held in the core, so those moments and levels are left out. Their PAW files are pslibrary's, regenerated with an added f projector that was set by agreement with VASP.", "Tb's filled 4f level can really lie above the anions' bands, and narrow the gap greatly.", "The gap in r²SCAN is usually too narrow, unless a real 4f level lies inside it."], "structure": {"cell": {"a": 6.012, "b": 10.413, "c": 6.807, "beta": 107.12}, "sites": [["Rb", "2a", 0, 0, 0], ["Rb", "4g", 0, 0.3332, 0], ["Tb", "2d", 0, 0.5, 0.5], ["Ho", "4h", 0, 0.1667, 0.5], ["O", "4i", 0.222, 0, 0.6755], ["O", "8j", 0.2267, 0.3318, 0.6755]], "relaxed_in": "r²SCAN", "starting_structure": "a calculated one from the Alexandria database"}, "values": {"refractive_index_at_long_wavelengths": 1.83, "electronic_permittivity": 3.35, "refractive_index_at_589_nm": 1.86, "refractive_index_at_589_nm_by_polarisation": {"perpendicular to the ab plane": 1.81, "along a": 1.88, "along b": 1.88}, "birefringence_at_long_wavelengths": 0.063, "birefringence_at_589_nm": 0.067, "abbe_number": 42, "onset_of_direct_absorption_at_1_per_μm_eV": 5.25, "onset_above_band_gap_eV": 0.17, "onset_of_direct_absorption_at_10_per_μm_eV": 5.55, "direct_absorption_at_589_nm_per_μm": 0, "efficiency_of_an_ideal_solar_cell_0.5_μm_thick_by_direct_absorption_percent": 0.0}, "ground_state": {"method": "r²SCAN", "program": "our DFT code", "energy_above_hull_meV_per_atom": 2, "magnetic_order_without_4f_moments": "none"}, "notes_on_the_results": {"notes": ["Every transition is moved up by 1.00 eV, which makes the least direct gap 5.18 eV, as in HSE06. The band gap in HSE06 is 5.08 eV, and without phonons nothing is absorbed between the two.", "The transition across r²SCAN's least direct gap, at a point near k = (0.5, 0.41, −0.5), is forbidden or nearly so: its Kane energy 2|p|²/m is under 0.01 eV. The first transition at that point whose mean Kane energy is 1 eV or more lies 2.78 eV higher.", "The polarisations' onsets lie close together: their spread, from where one reaches 1 per μm to where all do, is 0.05 eV.", "Up to 12 eV, the mean ε₂, smoothed by 0.1 eV, has peaks of 2.7 at 7.3 eV, 2.9 at 8.0 eV and 4.7 at 9.7 eV.", "The onsets share the error of HSE06's gap. In our tests on crystals other than halides to which it gave 4 to 6 eV, HSE06 missed 14 measured band gaps by 0.4 eV on average, nearly always too narrow, and 28 edges of absorption by as much, either way."]}, "run_times": {"this_property": ["Our DFT code, HSE06 single point with band energies (12 atoms, 3×3×3 k-mesh, bands at 9 k-points): 97 s on 16 vCPUs (Intel Xeon).", "Our DFT code, r²SCAN single point with independent-particle optics (12 atoms, 100 k-points, 105 bands, k·p interpolation between the k-points): 76 s on 4 vCPUs (Intel Xeon).", "Our DFT code, r²SCAN single point with independent-particle optics (12 atoms, 100 k-points, 1 k-point for the optics, 38 empty bands): 25 s on 4 vCPUs (Intel Xeon).", "Together these used 33 vCPU-minutes."]}}